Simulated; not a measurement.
{"formula": "CaGe2O5", "space_group": "Pbam", "property": "band gap", "method": {"name": "HSE06, without phonons or spin–orbit coupling, but for the values that name the coupling", "program": "dft"}, "notes": ["Coordinates of k are in the reciprocal axes of the conventional cell.", "The remaining notes are on the crystal's structure and ground state.", "The measured crystal that matches it was made under high pressure, and may be only metastable at normal pressure."], "values": {"band_gap_eV": 4.88, "gap_type": "direct", "valence_top_at": "Γ", "conduction_bottom_at": "Γ", "least_direct_gap_eV": 4.88, "band_gap_with_spin_orbit_eV": 4.88}, "structure": {"cell": {"a": 7.315, "b": 8.293, "c": 5.722}, "sites": [["Ca", "4g", 0.1352, 0.3337, 0], ["Ge", "4e", 0, 0, 0.2466], ["Ge", "4h", 0.1086, 0.6458, 0.5], ["O", "4f", 0, 0.5, 0.2918], ["O", "4g", 0.1573, 0.0552, 0], ["O", "4h", 0.1567, 0.072, 0.5], ["O", "8i", 0.1057, 0.7926, 0.2602]], "relaxed_in": "r²SCAN", "starting_structure": "a measured one from the Crystallography Open Database"}, "ground_state": {"method": "r²SCAN", "program": "dft", "energy_above_hull_meV_per_atom": 0, "band_gap_eV": 3.78, "magnetic_order": "none"}, "notes_on_the_results": {"notes": ["The valence bands are as high at a point near k = (0, 0.25, 0.5), to within 0.01 eV.", "Spin–orbit coupling doesn't change the gap in r²SCAN on this structure, and so is taken not to change HSE06's."], "on_the_method": {"known_error": "In our tests on crystals other than halides to which it gave 4 to 6 eV, HSE06 missed 14 measured band gaps by 0.4 eV on average, nearly always too narrow, and 28 edges of absorption by as much, either way."}}, "run_times": {"this_property": ["HSE06 single point with band energies (32 atoms, 16 k-points, bands at 1 k-point): 49 s on 16 vCPUs (AMD EPYC).", "r²SCAN+SOC single point with band energies (32 atoms, 24 k-points, with a search for the band edges): 14 min on 16 vCPUs (AMD EPYC).", "Together these used 4.0 vCPU-hours.", "Of these, the runs added for a study of the band edges with spin–orbit coupling used 3.8 vCPU-hours."]}}